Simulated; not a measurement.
{"material": "amorphous Ge₂₄Si₁₆Sb₁₅Te₄₅", "family": "selector and phase-change alloys", "design": {"base": "Te", "second": "Ge", "second_percent": 24, "third": "Si", "third_percent": 16, "fourth": "Sb", "fourth_percent": 15}, "nominal_atomic_percent": {"Ge": 24.0, "Sb": 15.0, "Si": 16.0, "Te": 45.0}, "method": "One cell of this glass, which learned potentials quenched from the melt and DFT then relaxed. One cell's values scatter about the glass's. The melts were cooled under a load, which was chosen to bring six trial glasses near their measured densities. So fast a quench leaves more disorder than a real glass has, and the composition may really crystallise or unmix. VASP then calculated the cells in r²SCAN+rVV10 at one k-point, without spin. A learned potential proposes how the ions follow a strain or a field, and directions in which it slides are pinned. That can leave one cell's modulus a fifth too high. The moduli are Voigt's averages, an upper bound. Neighbours are counted within 0.4 Å of the sum of their covalent radii but not across four-membered rings, and their means are over the atoms. The mean bond length averages each kind of bond's median. The formation energy is from the elements' crystals and molecules, with no correction. The electrons' responses are plain r²SCAN's. The spectrum is of independent electrons on a finer mesh, with the empty bands raised by HSE06's shift. Tauc's line is fitted where α is 100,000 to 400,000 per cm. The index is at 1550 nm, from that spectrum alone. The index leaves out the defects' absorption, below the Tauc gap or under 0.25 eV in r²SCAN. A nearly gapless cell's index can be a fifth from the others'.", "check_against_measurements": {"summary": "Against measurements on chalcogenide films and glasses, this method's mean error, and its root-mean-square error in a change, were: density 3% low and 4% (32 cases, and 1 with no value); Young's modulus 14% low and 20% (32 cases); index 7% high and 11% (18 cases); dielectric constant κ 4% high and 24% (8 cases, and 2 with no value); Tauc gap 22% low and 29% (27 cases). Over amorphous materials of all sorts, they were 1% high and 2% for 50 bond lengths, and 1% high and 13% for 53 coordination numbers. Between like materials the Tauc gap did no better than predicting no change. There were too few cases to judge dielectric constant κ. No formation energy or thermal conductivity was compared.", "properties": {"density": {"bar": "met", "least_change_taken_as_resolved": "10%"}, "Young's modulus": {"bar": "missed, with an error in a change of 20%, against a bar of 13% and 44% for predicting no change", "least_change_taken_as_resolved": "22%"}, "refractive index": {"bar": "missed, with an error in a change of 11%, against a bar of 3.5% and 22% for predicting no change", "least_change_taken_as_resolved": "13%"}, "mean bond length": {"bar": "missed, with an error in a change of 2.7% among films, against a bar of 2% and 22% for predicting no change", "least_change_taken_as_resolved": "4%"}, "mean coordination number": {"bar": "missed, with an error in a change of 13% (15% among films), against a bar of 10% and 69% for predicting no change", "least_change_taken_as_resolved": "17%"}}, "failed": {"Tauc gap, between like materials": "an error in a change of 29%, against a bar of 9% and 24% for predicting no change"}}, "atoms_in_the_cell": {"Ge": 24, "Sb": 14, "Si": 16, "Te": 44}, "density_g_per_cm3": 5.105, "youngs_modulus_gpa": 29.307, "mean_coordination": 3.0, "mean_bond_length_angstrom": 2.626, "formation_energy_ev_per_atom": 0.072, "static_dielectric_constant": 20.735, "refractive_index": 4.402, "tauc_gap_ev": 0.599, "bulk_modulus_gpa": 22.14, "shear_modulus_gpa": 11.454, "electronic_dielectric_constant": 14.652, "hse06_gap_between_levels_at_gamma_ev": 0.725, "failures": [], "structure_from_the_learned_potential": {"cubic_cell_side_angstrom": 14.538, "positions_angstrom": {"Ge": [[12.613, 14.378, 0.631], [10.514, 11.693, 2.273], [6.213, 7.423, 8.584], [7.094, 11.187, 7.168], [4.863, 6.789, 6.566], [14.115, 10.338, 8.156], [7.574, 12.812, 9.108], [13.745, 7.332, 10.736], [8.435, 5.208, 6.015], [6.313, 1.065, 6.667], [13.636, 1.636, 11.683], [13.041, 5.271, 9.375], [9.43, 7.602, 5.436], [11.656, 13.362, 8.809], [0.652, 10.153, 5.858], [11.571, 11.365, 13.331], [0.582, 14.259, 8.274], [6.785, 11.847, 0.426], [5.985, 4.824, 5.678], [2.658, 8.349, 3.534], [9.016, 12.446, 5.866], [13.994, 1.992, 8.265], [5.088, 3.105, 7.233], [0.776, 9.091, 9.893]], "Sb": [[11.556, 9.555, 8.013], [2.673, 11.258, 0.269], [0.439, 7.564, 4.936], [1.274, 0.179, 12.555], [3.775, 12.058, 9.68], [5.927, 13.295, 11.175], [13.068, 13.888, 4.583], [10.808, 14.439, 6.501], [2.071, 10.71, 11.618], [5.62, 12.553, 3.566], [2.246, 1.208, 4.86], [14.1, 1.982, 4.112], [3.934, 0.226, 2.436], [14.292, 12.322, 11.895]], "Si": [[7.945, 13.725, 4.09], [2.811, 7.407, 14.286], [4.461, 8.608, 5.098], [9.41, 13.828, 2.293], [6.959, 1.934, 0.84], [3.375, 6.691, 1.892], [6.742, 4.69, 13.989], [14.105, 4.885, 14.166], [12.046, 7.078, 2.04], [6.929, 5.439, 9.764], [2.72, 8.437, 8.707], [13.844, 12.477, 9.286], [5.845, 1.995, 2.901], [13.712, 6.963, 13.148], [7.399, 1.408, 4.581], [5.218, 4.239, 3.421]], "Te": [[11.865, 7.145, 6.661], [2.322, 10.965, 3.11], [5.076, 3.719, 9.779], [0.499, 3.483, 10.214], [11.154, 1.108, 2.43], [2.713, 4.61, 3.257], [5.355, 2.621, 13.54], [2.46, 6.266, 7.515], [12.954, 11.839, 1.255], [10.526, 10.658, 4.664], [11.577, 8.801, 10.726], [13.626, 5.06, 2.097], [8.251, 9.0, 8.463], [6.992, 11.058, 12.38], [11.363, 14.145, 12.911], [12.269, 3.286, 13.353], [8.119, 14.26, 0.105], [4.604, 9.174, 14.432], [0.606, 8.589, 14.456], [3.036, 5.889, 12.309], [11.141, 4.726, 11.227], [9.859, 12.254, 10.347], [9.343, 3.013, 4.782], [1.806, 3.797, 13.822], [4.884, 13.464, 6.268], [1.115, 13.265, 5.912], [8.115, 0.773, 8.498], [5.936, 6.118, 1.674], [13.233, 8.969, 3.169], [13.327, 3.579, 6.322], [7.408, 6.314, 12.14], [4.611, 8.517, 10.353], [2.498, 2.993, 6.939], [4.275, 13.576, 14.28], [11.795, 1.371, 9.645], [3.225, 10.152, 6.813], [9.75, 6.688, 2.881], [8.76, 3.682, 0.585], [9.269, 10.409, 0.455], [2.799, 0.18, 9.525], [8.973, 4.581, 8.584], [0.443, 0.873, 0.759], [11.446, 7.513, 14.132], [6.629, 9.409, 4.295]]}}, "structure_relaxed_by_dft": {"cubic_cell_side_angstrom": 14.571, "positions_angstrom": {"Ge": [[12.702, 14.549, 0.608], [10.557, 11.746, 2.223], [6.189, 7.417, 8.596], [7.059, 11.143, 7.094], [4.841, 6.77, 6.57], [14.113, 10.331, 8.124], [7.584, 12.776, 9.066], [13.753, 7.34, 10.757], [8.46, 5.254, 6.098], [6.418, 1.101, 6.75], [13.815, 1.921, 11.907], [12.981, 5.26, 9.482], [9.527, 7.582, 5.39], [11.636, 13.395, 8.882], [0.578, 10.284, 5.842], [11.708, 11.463, 13.334], [0.543, 14.287, 8.217], [6.757, 11.887, 0.472], [6.031, 4.841, 5.675], [2.647, 8.301, 3.499], [9.031, 12.453, 5.887], [13.948, 1.96, 8.334], [5.137, 3.126, 7.227], [0.737, 9.081, 9.855]], "Sb": [[11.554, 9.585, 8.029], [2.755, 11.171, 0.211], [0.391, 7.651, 4.96], [1.371, 0.16, 12.238], [3.759, 12.002, 9.65], [5.887, 13.282, 11.143], [13.056, 13.843, 4.635], [10.774, 14.463, 6.589], [2.011, 10.701, 11.564], [5.627, 12.617, 3.749], [2.208, 1.289, 4.779], [14.01, 1.96, 4.12], [3.95, 0.205, 2.479], [14.317, 12.406, 11.797]], "Si": [[7.991, 13.768, 4.112], [2.818, 7.364, 14.301], [4.46, 8.576, 5.065], [9.415, 13.876, 2.273], [6.93, 1.866, 0.883], [3.359, 6.632, 1.873], [6.686, 4.689, 14.056], [14.075, 4.93, 14.247], [12.196, 7.185, 2.024], [6.938, 5.447, 9.805], [2.679, 8.435, 8.657], [13.827, 12.478, 9.206], [5.888, 1.937, 2.968], [13.843, 7.008, 13.164], [7.473, 1.407, 4.637], [5.294, 4.205, 3.41]], "Te": [[11.903, 7.127, 6.74], [2.561, 10.938, 3.016], [5.041, 3.77, 9.77], [0.538, 3.56, 10.079], [11.137, 1.139, 2.463], [2.793, 4.558, 3.261], [5.33, 2.601, 13.612], [2.426, 6.252, 7.5], [13.041, 12.005, 1.252], [10.526, 10.695, 4.621], [11.602, 8.868, 10.753], [13.983, 5.345, 2.154], [8.242, 8.974, 8.38], [7.032, 11.124, 12.438], [11.365, 14.231, 12.995], [11.934, 3.699, 13.903], [8.123, 14.281, 0.075], [4.69, 9.08, 14.281], [0.667, 8.64, 14.484], [2.86, 5.783, 12.349], [11.123, 4.664, 11.352], [9.848, 12.254, 10.427], [9.337, 3.099, 4.751], [1.637, 3.633, 13.835], [4.903, 13.602, 6.404], [1.142, 13.323, 5.811], [8.204, 0.756, 8.611], [5.947, 6.168, 1.691], [13.314, 9.111, 3.186], [13.258, 3.524, 6.357], [7.294, 6.354, 12.231], [4.544, 8.475, 10.348], [2.534, 2.93, 6.971], [4.368, 13.488, 14.397], [11.923, 1.302, 9.885], [3.189, 10.173, 6.763], [10.007, 6.453, 2.93], [8.674, 3.679, 0.666], [9.376, 10.478, 0.333], [2.758, 0.12, 9.544], [9.025, 4.599, 8.674], [0.568, 0.786, 0.748], [11.626, 7.729, 14.165], [6.627, 9.359, 4.239]]}}, "run_times": ["melt and quench on a learned NEP in LAMMPS, and an anneal on PET-MAD-S 1.6, 6 runs (98 to 102 atoms): 687 to 723 s each on 4 vCPUs (Intel Xeon).", "r²SCAN+rVV10 relaxation in VASP, 6 runs (98 to 102 atoms): 450 to 1,267 s each on 16 vCPUs (AMD EPYC, Intel Xeon).", "r²SCAN response to a field in VASP, 4 runs (98 to 102 atoms): 1,453 to 3,484 s each on 16 vCPUs (AMD EPYC, Intel Xeon).", "r²SCAN+rVV10 force constants in VASP, 4 runs (98 to 102 atoms): 377 to 644 s each on 16 vCPUs (AMD EPYC, Intel Xeon).", "r²SCAN+rVV10 elastic constants in VASP, 6 runs (98 to 102 atoms): 763 to 1,511 s each on 16 vCPUs (AMD EPYC, Intel Xeon).", "HSE06 levels in VASP, 4 runs (98 to 102 atoms): 173 to 292 s each on 16 vCPUs (AMD EPYC).", "r²SCAN optical spectrum in VASP, 4 runs (98 to 102 atoms): 428 to 590 s each on 16 vCPUs (AMD EPYC, Intel Xeon)."]}